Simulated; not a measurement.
{"formula": "CeAl2", "space_group": "Fd-3m", "property": "the elastic constants, and the bulk, shear and Young's moduli", "method": {"name": "small strains, starting from the crystal as relaxed in LDA", "program": "our DFT code", "run_in": "LDA", "as_run": ["Our DFT code strained the relaxed crystal, in LDA."], "in_general": "The cell is strained slightly along each independent direction, its atoms are relaxed, and the elastic constants are read from the stresses, in the ground state's own method and magnetic order. The moduli are Hill's means for a dense polycrystal at 0 K. They say how a perfect crystal gives at first, and nothing of when it yields or breaks. Our DFT code, VASP or ABINIT gives the forces and stresses, and our own scripts fit the constants to them. Outside our DFT code they also relax the atoms, and they correct VASP's stress for its cutoff."}, "notes": ["Our DFT code strained the relaxed crystal, in LDA."], "values": {"bulk_modulus_in_GPa": 82, "shear_modulus_in_GPa": 45, "Young's_modulus_in_GPa": 115}, "structure": {"origin_choice": 2, "cell": {"a": 7.8}, "sites": [["Ce", "8a", 0.125, 0.125, 0.125], ["Al", "16d", 0.5, 0.5, 0.5]], "relaxed_in": "LDA", "starting_structure": "a measured one from the Crystallography Open Database"}, "notes_on_the_results": {"notes": ["Elastic constants in GPa (atoms relaxed under strains of about 2%): C₁₁ = 175, C₁₂ = 34.9, C₄₄ = 33.5.", "A polycrystal, by Hill's mean: bulk modulus 81.6 GPa, shear modulus 45.3 GPa, Young's modulus 115 GPa, Poisson's ratio 0.27."]}, "run_times": {"this_calculation": ["Our DFT code, LDA relaxation in a fixed cell for the elastic constants, 3 runs (6 atoms, 12×12×12 k-mesh, spin-polarised): from 16 s (1 step) to 2.1 min (3 steps) on 16 vCPUs, summing to 2.9 min."]}}